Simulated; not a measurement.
{"formula": "Ba2Zn7Ga", "space_group": "P-4m2", "property": "orbital make-up of the electronic states", "method": {"name": "r²SCAN, with Löwdin's projections of the states", "program": "our DFT code", "known_error": "In our tests on 61 crystals, our DFT code and VASP agreed within 0.05 eV on a centre and 1 point on a share nine times in ten, but another choice of orbitals often changes a share by 10 to 60% of itself, and typically moves a centre by 0.1 eV, or by 0.3 for an early metal's d and 0.7 for a metal's p."}, "notes": ["Our DFT code projects the states on free atoms' orbitals, made orthogonal by Löwdin's method, and our own script averages over energy, so counts and shares are approximate.", "A shell's centre is the mean energy of the middle 80% of its filled states, over all its element's atoms, and its marks are the means around their 10% and 90% points. Its count includes its share of the bonds, so a formally empty shell has one too.", "In our tests against measurement (in arXiv:1505.05245 and arXiv:2007.11150), r²SCAN put the d states of Zn and Cd 1.6 to 3.2 eV too high.", "Energies are from the Fermi level, and states are counted down to −17 eV. A shell may have gaps between its marks, so its centre is a mean and needn't be a level. Weight in a distant band can pull a mark far out, and the centre too.", "Densities of states are of both spins, and are converged to about 5%, except beside narrow peaks and in dips. Those at the Fermi level are averaged over about 0.1 eV, so beside a steep edge they take in its tail.", "The empty d shell of Ba is projected on for the shares, and not for the counts.", "The d shell of Ba is wide enough to take in part of the neighbours' states, so its weight at the Fermi level can be too high.", "These states are calculated without spin–orbit coupling, which would split Ba 5p."], "caution": "Some of these results are doubtful; see the notes after them.", "values": {"filled_shells": {"Ba 5p": {"electrons_per_atom": 6.0, "centre_eV": -13.53, "lower_mark_eV": -13.7, "upper_mark_eV": -13.2}, "Zn 3d": {"electrons_per_atom": 10.0, "centre_eV": -7.35, "lower_mark_eV": -7.7, "upper_mark_eV": -6.9}, "Ga 4s": {"electrons_per_atom": 1.7, "centre_eV": -5.97, "lower_mark_eV": -8.4, "upper_mark_eV": -2.4}, "Ga 4p": {"electrons_per_atom": 3.4, "centre_eV": -2.3, "lower_mark_eV": -6.6, "upper_mark_eV": -0.4}}, "states_at_the_fermi_level_per_eV_per_atom": 0.66, "mean_states_per_eV_per_atom_in_ranges_from_the_fermi_level": {"−1.5 to 0 eV": 0.45, "−0.3 to 0 eV": 0.54, "0 to 0.3 eV": 0.61, "0 to 1.5 eV": 0.41}, "shares_at_the_fermi_level_percent": {"Ba 5d": 38, "Ga 4p": 10, "Ga 4s": 1, "Zn 3d": 1, "the rest": 50}, "states_at_the_fermi_level_per_eV_per_atom_of_its_element": {"Ba 5d": 1.26, "Zn 3d": 0.008, "Ga 4s": 0.06, "Ga 4p": 0.68}}, "structure": {"cell": {"a": 4.494, "c": 10.885}, "sites": [["Ba", "2g", 0, 0.5, 0.2503], ["Zn", "1a", 0, 0, 0], ["Zn", "1b", 0.5, 0.5, 0], ["Zn", "1c", 0.5, 0.5, 0.5], ["Zn", "2g", 0, 0.5, 0.6227], ["Zn", "2g", 0, 0.5, 0.8816], ["Ga", "1d", 0, 0, 0.5]], "relaxed_in": "r²SCAN", "starting_structure": "a calculated one from the Alexandria database"}, "ground_state": {"method": "r²SCAN", "program": "our DFT code", "energy_above_hull_meV_per_atom": 73, "magnetic_order": "none"}, "notes_on_the_results": {"notes": ["Within 1.5 eV of the Fermi level the density of states, per eV and atom and averaged over about 0.1 eV, is highest (0.66) at the Fermi level. It stays above half of that from −1.48 to +1.03 eV. Within 1.5 eV of the Fermi level it is lowest (0.24) at the upper end of that range.", "The rest of the states lies in shells that aren't named, such as most elements' outer s, or in no orbital, as between the atoms. At the Fermi level it is so large that the named shells are a poor description. Most metals' empty p shells aren't projected on, so their neighbours' counts and shares take in part of that weight."]}, "run_times": {"this_property": ["Our DFT code, r²SCAN single point with density of states, 2 runs (10 atoms, 256 k-points, 1,350-point k-mesh for the density of states): 35 to 37 s each on 16 vCPUs (AMD EPYC).", "Of these, the runs added for the analysis of the shells (methods run: r²SCAN) used 9.3 vCPU-minutes.", "Of these, the runs added for the analysis of the Fermi level (methods run: r²SCAN) used 9.9 vCPU-minutes.", "A calculation may also rest on runs that weren't added for it."]}}